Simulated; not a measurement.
{"formula": "NaSbH2Cl8", "space_group": "C2/m", "property": "orbital make-up of the electronic states", "method": {"name": "r²SCAN+rVV10, with Löwdin's projections of the states", "program": "our DFT code", "known_error": "In our tests on 61 crystals, our DFT code and VASP agreed within 0.05 eV on a centre and 1 point on a share nine times in ten, but another choice of orbitals often changes a share by 10 to 60% of itself, and typically moves a centre by 0.1 eV, or by 0.3 for an early metal's d and 0.7 for a metal's p."}, "notes": ["Our DFT code projects the states on free atoms' orbitals, made orthogonal by Löwdin's method, and our own script averages over energy, so counts and shares are approximate.", "A shell's centre is the mean energy of the middle 80% of its filled states, over all its element's atoms, and its marks are the means around their 10% and 90% points. Its count includes its share of the bonds, so a formally empty shell has one too.", "Energies are from the valence-band top, and states are counted down to −12 eV, or −17 for Sb 5s, Sb 5p and Cl 3p. A shell may have gaps between its marks, so its centre is a mean and needn't be a level. Weight in a distant band can pull a mark far out, and the centre too.", "The shares of the highest filled and the lowest empty state are means over any states that are degenerate with them. Those within 0.3 eV can differ, since a flatter band nearby can outweigh that state.", "The rest of the states lies in shells that aren't named, such as most elements' outer s, or in no orbital, as between the atoms. Most metals' empty p shells aren't projected on, so their neighbours' counts and shares take in part of that weight.", "These states are calculated without spin–orbit coupling, which would split Sb 5p.", "The remaining notes are on the crystal's structure and ground state.", "The gap of a halide in r²SCAN+rVV10 is typically 25 to 35% too narrow, by our tests."], "structure": {"cell": {"a": 9.911, "b": 7.491, "c": 7.718, "beta": 91.93}, "sites": [["Na", "2a", 0, 0, 0], ["Sb", "2c", 0, 0, 0.5], ["H", "4i", 0.2806, 0, 0.8133], ["Cl", "4i", 0.2396, 0, 0.5081], ["Cl", "4i", 0.2872, 0, 0.9818], ["Cl", "8j", 0.0019, 0.2278, 0.7193]], "relaxed_in": "r²SCAN+rVV10", "starting_structure": "a calculated one from the Alexandria database"}, "values": {"filled_shells": {"Sb 5s": {"electrons_per_atom": 1.3, "centre_eV": -10.06, "lower_mark_eV": -15.4, "upper_mark_eV": -7.8}, "Sb 5p": {"electrons_per_atom": 2.2, "centre_eV": null, "lower_mark_eV": null, "upper_mark_eV": -3.8}, "H 1s": {"electrons_per_atom": 0.4, "centre_eV": -4.83, "lower_mark_eV": -4.9, "upper_mark_eV": -4.6}, "Cl 3p": {"electrons_per_atom": 5.4, "centre_eV": -1.5, "lower_mark_eV": -4.3, "upper_mark_eV": -0.3}}, "shares_within_0.3_eV_of_the_valence_band_top_percent": {"Cl 3p": 100}, "shares_within_0.3_eV_of_the_conduction_band_bottom_percent": {"Cl 3p": 62, "Sb 5s": 34, "the rest": 4}, "shares_of_the_highest_filled_state_percent": {"Cl 3p": 100}, "shares_of_the_lowest_empty_state_percent": {"Cl 3p": 59, "Sb 5s": 32, "the rest": 8}}, "ground_state": {"method": "r²SCAN+rVV10", "program": "our DFT code", "energy_above_hull_meV_per_atom": 5, "magnetic_order": "none"}, "notes_on_the_results": {"notes": ["Part of Sb 5p lies far down, among the s bands, which pull its lower mark down to −14.1 eV, and can pull its centre too, which comes out at −7.00 eV, so neither is given as a value.", "The remaining notes are on the crystal's structure and ground state.", "The crystal's relaxation began in space group P-1 with 12 atoms in the primitive cell, and ended within 0.03 Å of the higher symmetry of space group C2/m."]}, "run_times": {"this_property": ["Our DFT code, r²SCAN+rVV10 single point with density of states (12 atoms, 100 k-points, 800-point k-mesh for the density of states): 72 s on 16 vCPUs (Intel Xeon)."]}}